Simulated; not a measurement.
{"material": "amorphous SiO₂/largely crystalline HfO₂ with an oxide layer of 50% Ba and 50% Tl, at 10.9×10¹⁴ cations/cm²", "family": "thinner and thicker dipole layers between amorphous silica and largely crystalline hafnia", "design": {"dopant": "Tl", "codopant": "Ba", "share": 50, "cations": 12}, "added_cations_1e14_per_cm2": {"Ba": 5.44, "Tl": 5.44}, "method": "Learned potentials made this structure. NEP89 quenched the two films, and PET-MAD relaxed them, and then, with every mass set to 25 u, melted the middle of the stack at 5000 K, held it at 3200 K for 4.5 ps, cooled it to 1400 K in 9 ps and then to 100 K, and relaxed it. r²SCAN at 500 eV (PAW, Γ point, dipole correction) then relaxed it for up to 12 steps, towards 0.12 eV/Å. Atoms tagged 0 stayed where the potentials put them, and those tagged 2 moved as one body. The undoped stacks' and crystalline oxides' values were calculated beforehand in the DFT code, with the same PAW files. A threshold shift is the vacuum step of a blank, which is the same stack with a layer of HfO₂, less this stack's. The blank's layer has as many cations as this one. What HSE06 adds to the blank is taken from a blank with eight. No cell was tested for whether bonds still join the silica to the hafnia.", "check_against_measurements": "At this dose the method failed its check. With La, Al and Y, mean shifts from the blank were 0.37 V off, where predicting no shift gives 0.29, though the three came out in the measured order. From the stack with no layer, which wasn't the check's zero, they were 0.20 V off. The measured values were interpolated or scaled from other doses, and the other elements and quantities are unchecked at this one. No measured shift was compared for Ba. No measured shift was compared for Tl.", "limits": "There is no silicon channel, gate metal or fixed charge, and the layer was put at the interface by hand. The potentials have no explicit long-range electrostatics. PET-MAD's energies favour large dipoles more than r²SCAN's do, so it probably exaggerates differences between layers. The slab's free faces can set its gap. The melt's height is fixed by an assumed volume for each oxide, which the added thickness mostly repeats.", "note": "This is one small glass. Its step scatters from glass to glass by 0.6 to 1.2 V, depending on the layer, so only the mean of many is a prediction. A state's shares are as the DFT code divides it among the atoms, and another division would give other shares.", "zero_of_the_shifts": "The blank only adds HfO₂ to HfO₂, which should shift nothing, yet its vacuum step lies 0.41 ± 0.05 V from that of the stack with no layer, for an unknown cause. So the zero of these shifts is unsure by about that much, and those from the blank were mostly more negative than the measured ones.", "threshold_shift_of_all_cells_V": {"mean": -1.543, "standard_error": 0.081, "cells": 124, "mean_from_the_stack_with_no_layer": -1.138}, "r2SCAN": {"vacuum_step_hafnia_less_silica_eV": 0.5, "slab_gap_eV": 2.542, "highest_filled_state_shares": {"O": 0.95, "Si": 0.0, "Hf": 0.05, "Ba": 0.0, "Tl": 0.0}, "lowest_empty_state_shares": {"O": 0.3, "Si": 0.01, "Hf": 0.02, "Ba": 0.04, "Tl": 0.63}, "threshold_shift_V": -2.187, "largest_force_left_eV_per_angstrom": 0.111, "dopants": {"Ba": {"effective_coordination_number": 5.51, "oxygen_bond_angstrom": 2.712, "share_of_its_oxygens_on_Si": 0.31, "share_of_its_oxygens_on_Hf": 0.77}, "Tl": {"effective_coordination_number": 3.68, "oxygen_bond_angstrom": 2.656, "share_of_its_oxygens_on_Si": 0.68, "share_of_its_oxygens_on_Hf": 0.45}}, "Si_O_Si_bridges": 43, "oxygens_on_one_Si": 10, "O_O_bonds": 0}, "structure_from_the_learned_potentials": {"cell_angstrom": [10.5, 10.5, 31.0], "elements": "O O O O O Si O Si O O O O Si O Si O Si O Si O O O O Si O Si Si Si O Si O O O Si O Si Si O Si Si O O Si O O Si O Si O O O O O O O Si Si O O O O Si O O O O O O Si O O Si O Hf O O O O Hf Hf O O Hf O O Hf O O Hf O Hf O O O O O Hf O Hf O O O O O O O Hf O O O Hf Hf Hf O O Hf O Hf Hf O O O Hf Hf Hf O O O O O O Hf Hf Hf O O Hf O O O O O O Hf O Ba O O Ba O Ba Ba Tl Tl O O O Ba Tl O O Ba Tl Tl Tl", "tags": "000101110101011001100000000101101110000000101101110011000101111110111101122221211211221121212222121122221221211221121212221111222112111211111212111111111111111111111", "positions_angstrom": [[1.98, 3.914, 7.982], [7.871, 2.614, 8.1], [5.545, 5.747, 6.604], [4.242, 7.443, 9.547], [4.013, 0.08, 6.024], [2.406, 2.47, 11.53], [3.575, 3.168, 10.642], [1.249, 5.432, 11.497], [9.98, 6.447, 5.222], [7.39, 4.994, 12.719], [4.756, 4.007, 8.372], [7.458, 0.468, 11.716], [0.583, 4.335, 8.712], [6.19, 8.801, 10.581], [3.346, 7.782, 10.856], [0.914, 9.46, 8.962], [7.845, 2.907, 6.485], [1.567, 3.847, 11.953], [2.075, 10.452, 9.598], [8.814, 4.104, 5.964], [8.344, 1.584, 5.65], [6.611, 7.559, 8.281], [1.002, 4.284, 5.568], [5.262, 9.753, 6.64], [1.362, 9.98, 6.448], [8.335, 0.04, 6.172], [10.143, 5.045, 6.063], [9.018, 0.158, 11.311], [5.351, 8.254, 6.017], [7.076, 3.916, 11.623], [9.947, 0.771, 12.47], [2.798, 0.661, 8.276], [0.281, 6.182, 12.501], [5.591, 9.03, 12.125], [5.052, 0.117, 12.101], [9.176, 7.733, 5.861], [5.084, 4.227, 6.802], [10.095, 8.07, 7.157], [2.203, 3.553, 6.394], [0.196, 9.522, 7.513], [6.27, 3.27, 6.234], [4.989, 9.603, 8.227], [6.076, 1.248, 11.531], [9.394, 0.018, 7.427], [9.091, 0.937, 9.877], [4.96, 3.338, 9.827], [2.123, 1.965, 6.089], [2.685, 1.75, 14.591], [9.34, 9.094, 11.234], [5.873, 4.433, 10.625], [6.756, 10.362, 6.511], [8.835, 9.25, 5.243], [2.527, 6.45, 11.251], [4.248, 8.063, 12.182], [10.26, 2.956, 8.884], [2.582, 0.539, 6.676], [6.294, 7.138, 6.734], [2.693, 9.271, 10.585], [7.734, 7.048, 6.053], [2.441, 3.275, 15.062], [8.269, 3.32, 10.675], [0.397, 0.335, 16.077], [9.728, 9.933, 15.445], [1.419, 0.72, 14.797], [1.808, 1.227, 10.619], [10.331, 5.324, 7.665], [5.681, 1.852, 10.04], [0.649, 5.234, 10.016], [8.827, 2.437, 9.399], [6.281, 2.632, 12.414], [3.7, 4.014, 5.986], [5.52, 8.385, 9.171], [5.499, 1.299, 19.341], [1.85, 7.348, 24.25], [5.348, 0.665, 25.778], [0.1, 0.978, 23.951], [5.347, 3.472, 25.716], [0.095, 3.41, 20.248], [8.851, 2.098, 24.245], [4.355, 5.072, 19.235], [1.054, 4.462, 17.697], [1.848, 0.665, 25.773], [3.791, 1.709, 21.081], [3.148, 8.688, 19.44], [5.351, 8.725, 25.724], [5.351, 7.349, 24.254], [0.025, 1.031, 19.256], [6.449, 2.136, 16.768], [3.601, 10.014, 25.349], [1.15, 10.239, 21.22], [0.102, 10.016, 25.347], [6.543, 8.936, 19.835], [3.599, 0.98, 23.958], [8.85, 5.913, 25.775], [5.345, 5.912, 25.778], [7.104, 8.757, 23.773], [10.124, 3.074, 18.294], [0.1, 6.232, 23.956], [7.098, 3.982, 17.334], [5.469, 7.673, 22.146], [1.848, 5.912, 25.771], [3.599, 6.232, 23.955], [1.846, 3.472, 25.71], [7.099, 6.233, 23.962], [5.051, 9.993, 17.348], [3.593, 3.502, 23.76], [0.097, 4.761, 25.34], [3.07, 0.852, 19.057], [0.099, 8.752, 23.769], [8.935, 2.058, 22.145], [0.088, 1.626, 21.251], [3.596, 4.762, 25.342], [5.348, 2.098, 24.249], [8.83, 9.899, 21.287], [3.785, 6.302, 20.661], [7.101, 10.015, 25.354], [5.329, 2.137, 22.139], [1.848, 2.097, 24.242], [4.675, 1.594, 17.368], [1.853, 8.723, 25.719], [8.848, 3.474, 25.714], [0.095, 3.503, 23.757], [2.645, 4.671, 16.622], [1.492, 10.021, 19.161], [10.442, 8.643, 21.526], [6.354, 5.016, 15.756], [7.098, 3.506, 23.762], [7.1, 0.983, 23.964], [8.851, 8.724, 25.727], [1.299, 9.915, 17.11], [8.989, 4.522, 17.151], [7.098, 4.763, 25.346], [4.855, 9.888, 19.353], [3.587, 8.128, 21.519], [8.77, 7.391, 22.025], [8.854, 0.666, 25.775], [7.272, 8.668, 21.689], [1.947, 2.117, 22.032], [3.476, 6.112, 17.783], [1.727, 7.531, 22.104], [10.354, 1.724, 16.712], [3.608, 8.756, 23.768], [4.232, 10.115, 21.306], [8.851, 7.351, 24.255], [8.215, 2.717, 18.771], [8.109, 0.214, 18.497], [2.673, 6.03, 15.158], [3.92, 1.191, 15.451], [4.758, 4.735, 13.836], [6.498, 8.587, 13.337], [1.778, 4.787, 21.719], [0.377, 8.959, 13.21], [10.227, 6.717, 17.558], [7.867, 6.482, 14.678], [6.298, 4.895, 18.942], [4.094, 3.546, 17.509], [3.643, 3.547, 20.264], [7.212, 3.6, 21.179], [8.633, 6.94, 10.471], [0.223, 8.385, 19.576], [2.922, 1.858, 12.946], [3.386, 8.222, 16.42], [6.995, 10.223, 14.994], [8.966, 2.147, 14.117], [0.24, 4.847, 14.535]]}, "structure_after_r2SCAN": {"cell_angstrom": [10.5, 10.5, 31.0], "elements": "O O O O O Si O Si O O O O Si O Si O Si O Si O O O O Si O Si Si Si O Si O O O Si O Si Si O Si Si O O Si O O Si O Si O O O O O O O Si Si O O O O Si O O O O O O Si O O Si O Hf O O O O Hf Hf O O Hf O O Hf O O Hf O Hf O O O O O Hf O Hf O O O O O O O Hf O O O Hf Hf Hf O O Hf O Hf Hf O O O Hf Hf Hf O O O O O O Hf Hf Hf O O Hf O O O O O O Hf O Ba O O Ba O Ba Ba Tl Tl O O O Ba Tl O O Ba Tl Tl Tl", "tags": "000101110101011001100000000101101110000000101101110011000101111110111101122221211211221121212222121122221221211221121212221111222112111211111212111111111111111111111", "positions_angstrom": [[1.98, 3.914, 7.982], [7.871, 2.614, 8.1], [5.545, 5.747, 6.604], [4.242, 7.435, 9.523], [4.013, 0.08, 6.024], [2.443, 2.555, 11.471], [3.475, 3.296, 10.478], [1.226, 5.446, 11.496], [9.98, 6.447, 5.222], [7.512, 5.079, 12.605], [4.756, 4.007, 8.372], [7.467, 0.435, 11.645], [0.583, 4.335, 8.712], [6.179, 8.803, 10.586], [3.328, 7.778, 10.818], [0.914, 9.46, 8.962], [7.845, 2.907, 6.485], [1.513, 3.851, 11.918], [2.072, 10.469, 9.604], [8.814, 4.104, 5.964], [8.344, 1.584, 5.65], [6.611, 7.559, 8.281], [1.002, 4.284, 5.568], [5.262, 9.753, 6.64], [1.362, 9.98, 6.448], [8.335, 0.04, 6.172], [10.143, 5.045, 6.063], [9.037, 0.141, 11.272], [5.351, 8.254, 6.017], [7.116, 3.918, 11.629], [9.993, 0.795, 12.381], [2.798, 0.661, 8.276], [0.252, 6.241, 12.447], [5.602, 9.022, 12.137], [5.103, 0.112, 12.172], [9.176, 7.733, 5.861], [5.084, 4.227, 6.802], [10.095, 8.07, 7.157], [2.203, 3.553, 6.394], [0.196, 9.522, 7.513], [6.27, 3.27, 6.234], [4.989, 9.603, 8.227], [6.101, 1.264, 11.563], [9.394, 0.018, 7.427], [9.1, 0.911, 9.832], [4.94, 3.37, 9.842], [2.123, 1.965, 6.089], [3.026, 2.158, 14.457], [9.37, 9.079, 11.26], [5.864, 4.428, 10.671], [6.756, 10.362, 6.511], [8.835, 9.25, 5.243], [2.541, 6.437, 11.244], [4.243, 8.063, 12.136], [10.26, 2.956, 8.884], [2.582, 0.539, 6.676], [6.294, 7.138, 6.734], [2.71, 9.278, 10.555], [7.734, 7.048, 6.053], [2.878, 3.719, 14.855], [8.272, 3.307, 10.642], [0.703, 0.827, 15.96], [9.968, 10.476, 15.38], [1.702, 1.208, 14.689], [1.856, 1.241, 10.635], [10.331, 5.324, 7.665], [5.6, 1.864, 10.104], [0.665, 5.26, 9.992], [8.834, 2.422, 9.393], [6.39, 2.63, 12.436], [3.7, 4.014, 5.986], [5.523, 8.382, 9.173], [5.88, 1.817, 19.172], [2.298, 7.904, 24.058], [5.795, 1.221, 25.586], [0.547, 1.534, 23.76], [5.794, 4.028, 25.524], [0.529, 3.983, 20.065], [9.298, 2.654, 24.053], [4.734, 5.595, 19.032], [1.382, 4.949, 17.358], [2.295, 1.221, 25.581], [4.253, 2.246, 20.905], [3.583, 9.223, 19.234], [5.799, 9.281, 25.532], [5.798, 7.905, 24.063], [0.45, 1.596, 19.092], [6.789, 2.59, 16.617], [4.048, 10.57, 25.158], [1.579, 10.789, 21.03], [0.549, 10.572, 25.156], [7.0, 9.476, 19.638], [4.047, 1.536, 23.766], [9.298, 6.469, 25.583], [5.793, 6.468, 25.586], [7.551, 9.313, 23.581], [10.498, 3.601, 18.157], [0.547, 6.788, 23.764], [7.429, 4.462, 17.146], [5.916, 8.235, 21.952], [2.296, 6.468, 25.579], [4.047, 6.788, 23.763], [2.294, 4.028, 25.519], [7.547, 6.789, 23.771], [5.51, 10.479, 17.151], [4.041, 4.058, 23.569], [0.545, 5.317, 25.148], [3.489, 1.373, 18.748], [0.547, 9.308, 23.578], [9.366, 2.627, 21.949], [0.526, 2.186, 21.088], [4.043, 5.318, 25.15], [5.796, 2.654, 24.057], [9.277, 10.444, 21.119], [4.237, 6.835, 20.472], [7.549, 10.571, 25.162], [5.776, 2.711, 21.933], [2.296, 2.653, 24.05], [4.97, 2.127, 17.259], [2.3, 9.279, 25.527], [9.296, 4.03, 25.522], [0.542, 4.059, 23.565], [3.029, 5.192, 16.377], [1.904, 10.551, 19.0], [10.887, 9.182, 21.364], [6.684, 5.547, 15.601], [7.545, 4.062, 23.571], [7.547, 1.539, 23.772], [9.299, 9.28, 25.535], [1.599, 10.389, 16.966], [9.317, 5.019, 16.932], [7.545, 5.319, 25.155], [5.301, 10.386, 19.16], [4.029, 8.66, 21.335], [9.215, 7.935, 21.822], [9.302, 1.222, 25.583], [7.724, 9.216, 21.507], [2.396, 2.659, 21.839], [3.76, 6.606, 17.626], [2.169, 8.076, 21.909], [10.698, 2.239, 16.582], [4.056, 9.312, 23.576], [4.644, 10.658, 21.087], [9.298, 7.907, 24.063], [8.592, 3.26, 18.613], [8.513, 0.756, 18.299], [3.046, 6.597, 14.994], [4.236, 1.546, 15.338], [5.019, 5.686, 13.532], [6.403, 8.477, 13.384], [2.249, 5.322, 21.581], [0.412, 9.047, 13.282], [10.63, 7.278, 17.404], [8.211, 6.85, 14.541], [6.673, 5.437, 18.734], [4.486, 4.077, 17.306], [4.045, 4.066, 20.055], [7.666, 4.215, 21.02], [8.711, 6.87, 10.562], [0.675, 8.907, 19.403], [3.195, 2.066, 12.814], [3.711, 8.738, 16.309], [6.664, 10.814, 14.894], [9.091, 2.173, 14.016], [0.262, 4.738, 14.644]]}, "run_times": ["melt and quench of 2 cells with the learned potential PET-MAD, 64 runs (165 atoms): 3,746 to 5,618 s each on 4 vCPUs (AMD EPYC).", "r²SCAN relaxation, 124 runs (165 atoms): 135 to 843 s each on 16 vCPUs (AMD EPYC, Intel Xeon).", "HSE06 single point, 4 runs (165 atoms): 507 to 550 s each on 16 vCPUs (AMD EPYC)."]}